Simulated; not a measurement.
{"formula": "BaBe(AsO4)F", "space_group": "Cc", "property": "relaxed structure and formation energy", "method": {"name": "r²SCAN", "program": "dft", "known_error": "On oxides and halides in our tests, it missed measured formation enthalpies by 0.07 eV per atom and volumes by 1% on average. Its competing phases and elements may have used any of our builds. Put on one zero, their energies agreed within 0.13 meV per atom in nine of ten, but about one magnetic run in fifty ended in another state."}, "notes": ["A learned potential took the relaxation's first steps, and DFT finished it. No distortion of lower symmetry was looked for, except any that an order of spins or orbitals brings, so the crystal may be unstable against one.", "The hull is built from a list of measured and predicted phases of these elements, in the same method. Most of those were relaxed by a learned potential and then loosely by DFT, which in a few left the potential's cell as it was.", "A label such as O1 counts that element's sites, in the structure's order.", "Our list of phases has no other structure of this formula, so none was compared.", "The gap in r²SCAN is typically 20 to 30% too narrow, by our tests."], "structure": {"cell": {"a": 7.017, "b": 7.029, "c": 9.272, "beta": 111.22}, "sites": [["Ba", "4a", 0, 0.1254, 0], ["Be", "4a", 0.0918, 0.3751, 0.661], ["As", "4a", 0.4336, 0.134, 0.8329], ["O", "4a", 0.0229, 0.4176, 0.8065], ["O", "4a", 0.1001, 0.1954, 0.336], ["O", "4a", 0.2068, 0.1704, 0.6872], ["O", "4a", 0.3923, 0.1302, 0.002], ["F", "4a", 0.2382, 0.4661, 0.1447]], "relaxed_in": "r²SCAN", "before_relaxation": {"source": "a calculated one from the Open Quantum Materials Database", "space_group": "Cc", "cell": {"a": 6.918, "b": 6.898, "c": 9.178, "beta": 111.58}, "sites": [["Ba", "4a", 0, 0.1264, 0], ["Be", "4a", 0.1027, 0.3769, 0.6624], ["As", "4a", 0.4446, 0.1341, 0.8347], ["O", "4a", 0.0452, 0.4129, 0.8138], ["O", "4a", 0.1126, 0.1858, 0.3394], ["O", "4a", 0.2161, 0.169, 0.679], ["O", "4a", 0.3962, 0.1261, 0.0052], ["F", "4a", 0.2504, 0.4569, 0.1488]]}}, "values": {"formation_energy_eV_per_atom": -2.659, "energy_above_hull_meV_per_atom": 0, "cohesive_energy_eV_per_atom": 5.28, "band_gap_eV": 5.46, "gap_is_direct": false, "least_direct_gap_eV": 5.68, "density_g_per_cm3": 4.74, "volume_Å3_per_atom": 13.32, "magnetic_order": "none", "dimensions_of_bonding": 3, "is_polar": true, "nearest_neighbours_Å": {"Be–F": 1.56, "Be–O": 1.62, "As–O": 1.67, "Ba–O": 2.75}, "neighbours": {"Ba": "10 O (6 at 2.75 to 2.98 and 4 at 3.45 to 3.63 Å) and 3 F (1 at 2.87, 1 at 2.95 and 1 at 3.20 Å) [2 more O at 3.70 to 3.75 Å]", "Be": "1 F at 1.56 Å and 3 O (2 at 1.62 and 1 at 1.63 Å) [BeFO₃ tetrahedron]", "As": "4 O (1 at 1.67, 1 at 1.69 and 2 at 1.70 Å) [AsO₄ tetrahedron]", "O1 and O4": "1 Be at 1.62 to 1.63 Å, 1 As at 1.70 Å and 1 Ba at 2.75 to 2.77 Å", "O2": "1 As at 1.67 Å and 3 Ba (1 at 2.94, 1 at 2.95 and 1 at 2.98 Å)", "O3": "1 Be at 1.62 Å, 1 As at 1.69 Å and 2 Ba at 2.76 and 3.45 Å", "F": "1 Be at 1.56 Å and 3 Ba (1 at 2.87, 1 at 2.95 and 1 at 3.20 Å)"}, "shortest_distances_of_other_pairs_Å": {"Ba–Be": 3.68, "Ba–As": 3.69}, "lowest_mixture_of_other_formulas": [{"formula": "BaBe2(AsO4)2", "space_group": "P-3m1", "share_of_atoms": 0.609, "formation_energy_eV_per_atom": -2.264, "structure_is_by_analogy": true}, {"formula": "Ba3(AsO4)2", "space_group": "R-3m", "share_of_atoms": 0.203, "formation_energy_eV_per_atom": -2.524, "structure_is_from": "the Materials Project"}, {"formula": "BaBeF4", "space_group": "Pnma", "share_of_atoms": 0.188, "formation_energy_eV_per_atom": -3.941, "structure_is_from": "the Materials Project"}], "energy_above_that_mixture_meV_per_atom": -28}, "notes_on_the_results": {"notes": ["Through its 10 O and 3 F, Ba shares faces with 4 Ba, edges with 4 Ba, 4 Be and 4 As, and corners with 2 Ba, 2 Be and 2 As. Through its 3 O and 1 F, Be shares edges with 4 Ba, and corners with 2 Ba and 3 As. Through its 4 O, As shares edges with 4 Ba, and corners with 2 Ba and 3 Be.", "The formation energy is relative to bcc Ba, hcp Be, black As (not its usual form), O₂ molecules and F₂ molecules.", "No moments survive from a start with parallel spins.", "The band gap is indirect, from the zone-boundary point k = (0, 1, 0) to Γ. The least direct gap lies at Γ. Here k is in the reciprocal axes of the conventional cell."]}, "run_times": {"relaxation_and_ground_state": ["The learned potential PET-MAD, first guess at the structure, which DFT may not use (16 atoms): 25 s on 4 vCPUs (AMD EPYC).", "r²SCAN single point (16 atoms, 48 k-points, spin-polarised): 27 s on 4 vCPUs (Intel Xeon).", "r²SCAN single point (16 atoms, 192 k-points): 8 s on 16 vCPUs (AMD EPYC).", "r²SCAN relaxation (16 atoms, 48 k-points, 4 steps): 6 s on 16 vCPUs (AMD EPYC).", "r²SCAN single point with band energies (16 atoms, 48 k-points, bands at 104 k-points): 11 s on 16 vCPUs (AMD EPYC).", "r²SCAN single point with band energies (16 atoms, 48 k-points, bands at 41 k-points): 28 s on 4 vCPUs (Intel Xeon).", "Together these used 12 vCPU-minutes."]}}